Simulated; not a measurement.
{"formula": "Ca2VO3", "space_group": "P-3m1", "property": "lattice thermal conductivity", "of": {"temperature_K": 600}, "method": {"name": "the phonons' Boltzmann equation with three-phonon, four-phonon and isotope scattering but none by spins, and wave-like tunnelling between branches, on forces from r²SCAN+U", "program": "The DFT code, phono3py 4.13 and FourPhonon 1.3, with our own scripts for the force constants", "known_error": "In our test of r²SCAN near 300 K on 44 crystals that are bonded in three dimensions, it lay typically 13% above single crystals' measured values and 50% above polycrystals', and one in ten was off by a factor of 2. None of those was a metal or a magnet, or held hydrogen."}, "notes": ["The crystal is taken as perfectly ordered, and any mixing of its elements on one kind of site, as in a solid solution, would usually lower the conductivity, and greatly if their masses differ widely.", "The conductivity is a mean over directions, for the perfect lattice as it is at 0 K, whether or not that survives to this temperature.", "The force constants were fitted to the forces in 32 randomly displaced supercells, with Born charges found by perturbation theory with PBEsol+U, on the crystal as relaxed in that, with a U of 2.4 eV on V.", "The strongest bonds set the cubic forces' share, which says little of a loosely held atom.", "The carriers' medians are weighted by the heat that each mode carries, and that of the free path needn't be the product of the other two. These medians follow whichever modes still carry the heat, so more scattering can raise them.", "Branches are counted from the lowest at each wavevector.", "The phonons' mesh has 2,023 wavevectors, and a listed mode's share of the heat is that of all its equivalent wavevectors together. The modes nearest Γ also stand for the longer waves that the mesh misses, so their shares, and those of the lowest frequencies, depend on the mesh.", "Tunnelling between branches is in the conductivity, and is left out of the shares of the heat and of the medians.", "The grains' walls are taken to scatter every phonon. The values by axis within one grain have the bulk crystal's tunnelling.", "An element's sites are numbered in the order in which the structure lists them.", "The heat capacity and the diffusivity too are the vibrations' alone.", "Wavevectors q are in the reciprocal axes of the conventional cell.", "The remaining notes are on the crystal's structure and ground state.", "In our tests on oxides, the gap in r²SCAN with a U missed measured ones by 0.5 eV on average, and was about as often too wide as too narrow.", "r²SCAN+U can choose the wrong magnetic order, or give one to a crystal that really has none."], "caution": "The crystal's structure or ground state is in some doubt; see the notes after the results.", "structure": {"cell": {"a": 3.285, "c": 7.888}, "sites": [["Ca", "2d", "1/3", "2/3", 0.3215], ["V", "1a", 0, 0, 0], ["O", "1b", 0, 0, 0.5], ["O", "2d", "1/3", "2/3", 0.8547]], "relaxed_in": "r²SCAN+U (U = 1 eV on V)", "starting_structure": "a calculated one from the Open Quantum Materials Database"}, "values": {"conductivity_W_per_m_K": 12, "conductivity_by_axis_W_per_m_K": {"a": 12, "b": 12, "c": 11}, "isotopically_pure_conductivity_W_per_m_K": 12, "conductivity_in_100_nm_grains_W_per_m_K": 8.6, "conductivity_by_axis_within_one_100_nm_grain_W_per_m_K": {"a": 9.4, "b": 9.4, "c": 7.1}, "frequency_below_which_heat_is_carried_in_100_nm_grains_cm-1": {"50%": 179, "90%": 297}, "percent_of_heat_by_the_lowest_three_branches_in_100_nm_grains": 53, "lattice_thermal_diffusivity_mm2_per_s": 3.6, "isochoric_heat_capacity_MJ_per_m3_K": 3.2, "heat_carriers": {"median_free_path_nm": 12, "median_speed_km_per_s": 4.1, "median_lifetime_ps": 3.0, "percent_of_heat_capacity_that_carries_half_the_heat": 2.3}, "frequency_below_which_heat_is_carried_cm-1": {"50%": 137, "90%": 272}, "percent_of_heat_by_frequency_cm-1": {"0 to 50": 13, "50 to 100": 24, "100 to 150": 16, "150 to 200": 14, "200 to 250": 17, "250 to 300": 8, "300 to 350": 4, "over 350": 3}, "percent_of_heat_by_branch": {"1": 29, "2": 16, "3": 19, "4": 6, "5": 6, "6": 7, "7 to 18": 18}, "modes_that_carry_the_most_heat": [{"branch": 1, "at": "q = (1/17, 0, 1/7)", "equivalent_wavevectors": 6, "frequency_cm-1": 40, "speed_km_per_s": 4.4, "lifetime_ps": 80, "percent_of_heat": 3.7}, {"branch": 3, "at": "q = (0, 0, 1/7)", "equivalent_wavevectors": 2, "frequency_cm-1": 47, "speed_km_per_s": 7.8, "lifetime_ps": 68, "percent_of_heat": 3.6}, {"branch": 2, "at": "q = (1/17, 0, 1/7)", "equivalent_wavevectors": 6, "frequency_cm-1": 41, "speed_km_per_s": 4.5, "lifetime_ps": 62, "percent_of_heat": 3.0}, {"branch": 3, "at": "q = (1/17, 0, 0)", "equivalent_wavevectors": 6, "frequency_cm-1": 55, "speed_km_per_s": 7.9, "lifetime_ps": 14, "percent_of_heat": 2.5}, {"branch": 1, "at": "q = (1/17, 1/17, 0)", "equivalent_wavevectors": 6, "frequency_cm-1": 51, "speed_km_per_s": 4.3, "lifetime_ps": 60, "percent_of_heat": 2.3}, {"branch": 3, "at": "q = (0, 1/17, 1/7)", "equivalent_wavevectors": 6, "frequency_cm-1": 70, "speed_km_per_s": 7.6, "lifetime_ps": 14, "percent_of_heat": 1.8}, {"branch": 1, "at": "q = (1/17, 1/17, 2/7)", "equivalent_wavevectors": 12, "frequency_cm-1": 76, "speed_km_per_s": 4.3, "lifetime_ps": 23, "percent_of_heat": 1.5}, {"branch": 1, "at": "q = (0, 1/17, 2/7)", "equivalent_wavevectors": 6, "frequency_cm-1": 62, "speed_km_per_s": 4.4, "lifetime_ps": 37, "percent_of_heat": 1.3}], "heat_capacity_weighted_anharmonic_linewidth_percent_of_frequency": 2.2, "cubic_forces_at_classical_thermal_displacements_percent_of_harmonic": 21, "four_phonon_percent_of_heat_carrying_phonons_scattering": 13, "tunnelling_percent_of_conductivity": 3}, "ground_state": {"method": "r²SCAN+U", "program": "dft", "energy_above_hull_meV_per_atom": 27, "magnetic_order": "antiferromagnetic"}, "notes_on_the_results": {"notes": ["The forces are those of the antiferromagnetic state that was calculated, at 0 K. Its spins then have less symmetry than the crystal, so the fit averages the force constants over their domains, and misses the harmonic forces by 4.0%. Heat that the spins carry is left out, and so is their scattering of phonons. That scattering would lower the lattice's part, above all where the spins are disordered. In our test at 300 K, MnF₂, MnO and MnTe, and NiO and Fe₂O₃ with a U, came out at 0.7 to 1.4 times their measured conductivities, but Cr₂O₃ at 3.4 times.", "The conductivity would be 17% higher without four-phonon scattering, and 2% lower in the relaxation-time approximation.", "Our own correction for the longest sound waves, which phono3py's mesh samples poorly, gives 7% of the conductivity.", "Tunnelling isn't calculated again for the mean values without four-phonon scattering, with one isotope of each element and in grains, but is held at 0.37 W/(m K).", "By the fitted force constants, the lowest optical mode at Γ is 176 cm⁻¹, moving the atoms mostly perpendicular to c, with 94% of its kinetic energy on Ca; and the lowest mode of the waves that double the cell, at A, is 93 cm⁻¹, moving the atoms mostly perpendicular to c, with 51% of its kinetic energy on V, 27% on Ca and 23% on O (23% on O2).", "A separate calculation of its harmonic spectrum, by frozen waves, found no imaginary mode at its own wavevectors.", "The remaining notes are on the crystal's structure and ground state.", "The lowest calculated mixture of competing phases rests on the fitted energy of V, with which that metal's compounds are usually off by 0.1 eV for each of its atoms, and seldom by over 0.3. Alloys and other metal-rich compounds of V are left out in r²SCAN+U, and one of them might lower the mixture.", "A non-collinear magnetic order, of which none was calculated, is likely to be lower.", "In its magnetic order, a distortion shifts atoms by up to 0.03 Å, which is averaged out in the structure that is given."]}, "run_times": {"this_property": ["Drawing of randomly displaced supercells: 1 s on 4 vCPUs (Intel Xeon).", "r²SCAN+U single point, 28 runs (spin-polarised): from 12 s (72 atoms, 4 k-points) to 64 s (120 atoms, 6 k-points) on 16 vCPUs, summing to 13 min.", "r²SCAN+U single point, 6 runs (spin-polarised): from 3 s (96 atoms, 4 k-points) to 5 s (120 atoms, 6 k-points) on one H100 GPU, summing to 25 s.", "r²SCAN+U single point, 2 runs (spin-polarised): 54 s (120 atoms, 2 k-points) and 73 s (72 atoms, 2×2×2 k-mesh) on 4 vCPUs (AMD EPYC 9R45).", "PBEsol+U single point, 2 runs (24 atoms, spin-polarised): 19 s (36 k-points) and 73 s (150 k-points) on 4 vCPUs (Intel Xeon Platinum 8488C).", "PBEsol+U relaxation (24 atoms, 36 k-points, spin-polarised, 5 steps): 21 s on 4 vCPUs (AMD EPYC).", "PBEsol+U single point with band energies, 3 runs (24 atoms, 150 k-points, spin-polarised): from 32 s (bands at 10 k-points) to 87 s (bands at 95 k-points) on 4 vCPUs, summing to 2.8 min.", "PBEsol+U single point with band energies (24 atoms, 150 k-points, bands at 69 k-points, spin-polarised): 4 s on one H100 GPU.", "PBEsol+U single point with band energies (24 atoms, 150 k-points, bands at 6 k-points, spin-polarised): 12 s on 16 vCPUs (AMD EPYC).", "PBEsol+U DFPT permittivity and Born charges with their ground state (24 atoms, 48 k-points, 192-point k-mesh for the field's response in a reduced basis, spin-polarised): 2.8 min on 16 vCPUs (AMD EPYC).", "phono3py and FourPhonon, phonon Boltzmann transport with three-phonon scattering and randomly sampled four-phonon processes, after a fit of force constants to given forces (6 atoms, 2,023 three-phonon q-points): 2.4 min on 16 vCPUs (Intel Xeon).", "Together these used 5.3 vCPU-hours and 28 s of an H100."]}}